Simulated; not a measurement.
{"formula": "Gd(SO4)F", "space_group": "Pnma", "property": "effective masses", "method": {"name": "r²SCAN without spin–orbit coupling or phonons, as the bare bands' conductivity masses, averaged over each edge's carriers at 300 K", "program": "The DFT code and BoltzTraP2 26.3.1", "known_error": "We have no test on magnets or on bands as narrow as its electrons' and holes', whose masses depend strongly on the functional, and whose real carriers often hop as small polarons."}, "notes": ["A carrier's mass is the harmonic mean over directions.", "The distance to the next band is the least at one k-point, among the states within 0.1 eV of the edge.", "Spin–orbit coupling on its heavy atoms can change the masses markedly.", "The moments are held in their order, which a real crystal may have lost at 300 K. Another order, even of nearly the same energy, can halve or double a heavy mass.", "Values are capped at 50 mₑ. A heavier mass is only rough, and the interpolation's noise can make it far too light.", "Coordinates of k are in the reciprocal axes of the conventional cell.", "The remaining notes are on the crystal's structure and ground state.", "The gap in r²SCAN is typically 20 to 30% too narrow, by our tests.", "r²SCAN can choose the wrong magnetic order, or give one to a crystal that really has none."], "caution": "Some of these results are doubtful; see the notes after them.", "structure": {"cell": {"a": 8.449, "b": 7.039, "c": 6.443}, "sites": [["Gd", "4c", 0.0532, 0.25, 0.1496], ["S", "4c", 0.4076, 0.25, 0.8127], ["O", "4c", 0.0177, 0.25, 0.5133], ["O", "4c", 0.243, 0.25, 0.8786], ["O", "8d", 0.0606, 0.5835, 0.1739], ["F", "4c", 0.2927, 0.25, 0.2986]], "relaxed_in": "r²SCAN", "starting_structure": "a calculated one from the Materials Project"}, "values": {"electron_mass_mₑ": "over 50", "electron_masses_by_direction_mₑ": {"along c": "over 50", "along b": "over 50", "along a": "over 50"}, "electron_density_of_states_mass_mₑ": "over 50", "conduction_bottom_at": "Γ", "distance_to_the_next_conduction_band_of_its_spin_eV": 0.0, "hole_mass_mₑ": 9.3, "hole_masses_by_direction_mₑ": {"along a": 5.6, "along c": 12, "along b": 16}, "hole_density_of_states_mass_mₑ": 7.4, "effective_density_of_valence_states_at_300_K_per_cm3": 5.1e+20, "valence_top_at": "Γ", "distance_to_the_next_valence_band_of_its_spin_eV": 0.0}, "ground_state": {"method": "r²SCAN", "program": "dft", "energy_above_hull_meV_per_atom": 0, "magnetic_order": "antiferromagnetic", "kind_of_order_is_decided_in_this_method": false}, "notes_on_the_results": {"notes": ["Electrons, whose edge lies at Γ: 320 mₑ along c, 560 along b and 7500 along a, with a harmonic mean of 600. Their density-of-states mass, with all bands and valleys, is 69 mₑ. At the edge's own wavevector, the next band of its spin lies 0.01 eV higher. Among the states within 0.1 eV of the edge, that vertical distance falls to zero.", "HSE06 puts the conduction bottom near k = (0, 0.33, 0), so the electrons' masses may differ from these.", "The conduction bottom is probably gadolinium's empty 4f level, as it chiefly was in 161 of the 162 similar crystals with such heavy electrons whose edges we analysed. The electrons' masses then depend strongly on where that level falls, and in one repeat a second code's was nearly three times as heavy.", "The remaining notes are on the crystal's structure and ground state.", "The magnetic order is undecided, since the lowest states are too close to rank with confidence.", "The gap depends on the order: in r²SCAN and on the same k-points, another state, with a net moment of 3.5 μB per formula unit, has a gap that is 0.07 eV narrower."]}, "run_times": {"this_property": ["r²SCAN single point with band energies, 8 runs (28 atoms, 96 k-points, spin-polarised): from 32 s (bands at 1 k-point) to 2.0 min (bands at 160 k-points) on 16 vCPUs (AMD EPYC), summing to 12 min.", "BoltzTraP2, band interpolation and Boltzmann transport (28 atoms, 48 bands, 221 irreducible k-points): 10 s on 4 vCPUs (Intel Xeon).", "Together these used 3.1 vCPU-hours."]}}